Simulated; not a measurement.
{"formula": "C28H22Cd3O20P4", "space_group": "P-1", "property": "relaxed structure and formation energy", "method": {"name": "r²SCAN+rVV10", "program": "dft", "known_error": "On molecular and organic crystals with hydrogen in our tests, none with a Hubbard U, it put 14 formation energies 0.1 eV per atom below their measured enthalpies, and made volumes 5% too small, on average. Its competing phases and elements may have used any of our builds. Put on one zero, their energies agreed within 0.13 meV per atom in nine of ten, but about one magnetic run in fifty ended in another state."}, "notes": ["The hull is built from a list of measured and predicted phases of these elements, in the same method. Most of those were relaxed by a learned potential and then loosely by DFT, which in a few left the potential's cell as it was.", "The formation energy leaves out zero-point energy, which matters with so much hydrogen.", "An organic compound can lie far above the hull and still keep, since its bonds change only over high barriers.", "The groups are judged by their atoms' distances, and leave out bonds to metals.", "A label such as Cd1 counts that element's sites, in the structure's order.", "Our list of phases has no other structure of this formula, so none was compared.", "The gap in r²SCAN+rVV10 is typically 20 to 30% too narrow, by our tests."], "structure": {"cell": {"a": 5.613, "b": 7.848, "c": 18.544, "alpha": 92.81, "beta": 96.71, "gamma": 99.06}, "sites": [["Cd", "1a", 0, 0, 0], ["Cd", "2i", 0.4092, 0.6991, 0.0183], ["H", "2i", 0.0072, 0.3433, 0.0931], ["H", "2i", 0.0944, 0.913, 0.7545], ["H", "2i", 0.1175, 0.7873, 0.6308], ["H", "2i", 0.1807, 0.0987, 0.5082], ["H", "2i", 0.2018, 0.3641, 0.2938], ["H", "2i", 0.2232, 0.2367, 0.1698], ["H", "2i", 0.3206, 0.8002, 0.1964], ["H", "2i", 0.3454, 0.9115, 0.3254], ["H", "2i", 0.3233, 0.5643, 0.4923], ["H", "2i", 0.3925, 0.3264, 0.6689], ["H", "2i", 0.4208, 0.4363, 0.798], ["C", "2i", 0.0084, 0.1188, 0.5904], ["C", "2i", 0.0215, 0.2016, 0.6645], ["C", "2i", 0.0526, 0.3252, 0.8084], ["C", "2i", 0.1656, 0.7708, 0.2262], ["C", "2i", 0.1805, 0.8329, 0.298], ["C", "2i", 0.2367, 0.3015, 0.6984], ["C", "2i", 0.2525, 0.3627, 0.7706], ["C", "2i", 0.2487, 0.852, 0.7442], ["C", "2i", 0.2623, 0.7836, 0.6745], ["C", "2i", 0.3537, 0.3016, 0.2826], ["C", "2i", 0.3674, 0.2325, 0.2133], ["C", "2i", 0.4317, 0.8419, 0.8011], ["C", "2i", 0.461, 0.705, 0.6612], ["C", "2i", 0.4793, 0.6211, 0.589], ["P", "2i", 0.0673, 0.3928, 0.9023], ["P", "2i", 0.4133, 0.928, 0.8917], ["O", "2i", 0.0547, 0.754, 0.0577], ["O", "2i", 0.1003, 0.4635, 0.0925], ["O", "2i", 0.1654, -0.007, 0.4347], ["O", "2i", 0.1718, 0.8407, 0.9171], ["O", "2i", 0.1966, 0.1692, 0.5566], ["O", "2i", 0.3012, 0.6327, 0.5381], ["O", "2i", 0.3262, 0.4723, 0.9341], ["O", "2i", 0.35, 0.4558, 0.4201], ["O", "2i", 0.3768, 0.1238, 0.0568], ["O", "2i", 0.4195, 0.1212, 0.8895]], "relaxed_in": "r²SCAN+rVV10", "before_relaxation": {"source": "a measured one from the Crystallography Open Database", "space_group": "P-1", "cell": {"a": 5.659, "b": 7.956, "c": 19.147, "alpha": 96.62, "beta": 95.81, "gamma": 98.31}, "sites": [["Cd", "1a", 0, 0, 0], ["Cd", "2i", 0.4108, 0.7024, 0.0169], ["H", "2i", 0.0118, 0.3833, 0.0873], ["H", "2i", 0.1285, 0.8882, 0.7618], ["H", "2i", 0.1508, 0.7741, 0.6469], ["H", "2i", 0.1625, 0.0998, 0.5201], ["H", "2i", 0.2322, 0.3854, 0.2904], ["H", "2i", 0.2491, 0.2683, 0.1759], ["H", "2i", 0.2851, 0.8231, 0.196], ["H", "2i", 0.3142, 0.9242, 0.316], ["H", "2i", 0.3394, 0.5771, 0.5061], ["H", "2i", 0.3686, 0.3035, 0.6803], ["H", "2i", 0.3945, 0.4042, 0.7989], ["C", "2i", 0.0126, 0.1033, 0.5947], ["C", "2i", 0.0249, 0.1778, 0.6705], ["C", "2i", 0.0612, 0.3003, 0.8132], ["C", "2i", 0.1549, 0.7986, 0.2211], ["C", "2i", 0.1721, 0.8593, 0.2928], ["C", "2i", 0.238, 0.2778, 0.7052], ["C", "2i", 0.2532, 0.3377, 0.776], ["C", "2i", 0.2575, 0.8331, 0.7516], ["C", "2i", 0.2704, 0.7653, 0.6827], ["C", "2i", 0.3601, 0.3295, 0.2797], ["C", "2i", 0.3715, 0.2608, 0.2111], ["C", "2i", 0.4346, 0.8207, 0.8063], ["C", "2i", 0.4629, 0.6839, 0.6674], ["C", "2i", 0.4779, 0.6058, 0.5933], ["P", "2i", 0.0697, 0.3782, 0.9055], ["P", "2i", 0.4207, 0.9139, 0.896], ["O", "2i", 0.0532, 0.759, 0.056], ["O", "2i", 0.0958, 0.4778, 0.0913], ["O", "2i", 0.1702, 0.0013, 0.432], ["O", "2i", 0.1844, 0.8303, 0.9217], ["O", "2i", 0.1881, 0.1491, 0.5626], ["O", "2i", 0.3145, 0.6259, 0.546], ["O", "2i", 0.3237, 0.4591, 0.9375], ["O", "2i", 0.351, 0.4721, 0.4183], ["O", "2i", 0.3694, 0.1328, 0.0559], ["O", "2i", 0.4255, 0.1033, 0.8946]]}}, "values": {"formation_energy_eV_per_atom": -0.738, "energy_above_hull_meV_per_atom": 165, "cohesive_energy_eV_per_atom": 5.18, "band_gap_eV": 3.73, "gap_is_direct": false, "least_direct_gap_eV": 3.75, "density_g_per_cm3": 2.37, "volume_Å3_per_atom": 10.38, "magnetic_order": "none", "covalent_groups_of_non_metals_per_formula_unit": {"C7H6O5P": 2, "C7H5O5P": 2}, "dimensions_of_bonding": 2, "is_polar": false, "nearest_neighbours_Å": {"H–O": 1.0, "H–C": 1.08, "C–O": 1.23, "C–C": 1.38, "P–O": 1.51, "Cd–O": 2.19}, "neighbours": {"Cd1": "6 O (2 at 2.29, 2 at 2.30 and 2 at 2.32 Å) [CdO₆ octahedron, angles 76 to 104°]", "Cd2": "7 O at 2.19 to 2.85 Å [2 more O at 3.35 to 3.41 Å]", "H1, H4 and H9": "1 O at 1.00 to 1.02 Å, facing 1 O at 1.55 to 1.61 Å (O–H···O 170 to 178°)", "H2, H3, H5, H6, H7, H8, H10 and H11": "1 C at 1.08 Å", "C1 and C14": "2 O at 1.23 to 1.31 Å (124° apart) and 1 C at 1.48 Å", "C2 and C13": "3 C at 1.39 to 1.48 Å", "C3 and C12": "2 C at 1.39 to 1.40 Å (119 to 120° apart) and 1 P at 1.78 to 1.80 Å", "C4, C5, C6, C7, C8, C9, C10 and C11": "1 H at 1.08 Å and 2 C at 1.38 to 1.40 Å (C–C–C 120°)", "P1 and P2": "3 O at 1.51 to 1.58 Å and 1 C at 1.78 to 1.80 Å", "O1, O4 and O9": "1 P at 1.52 to 1.55 Å and 2 Cd at 2.29 to 2.57 Å", "O2": "1 H at 1.00 Å, 1 P at 1.58 Å and 1 Cd at 2.85 Å (P–O–Cd 88°)", "O3 and O8": "1 C at 1.23 Å", "O5 and O6": "1 H at 1.01 to 1.02 Å and 1 C at 1.31 Å", "O7": "1 P at 1.53 Å and 2 Cd at 2.26 and 2.29 Å", "O10": "1 P at 1.51 Å and 1 Cd at 2.19 Å (P–O–Cd 122°)"}, "shortest_distances_of_other_pairs_Å": {"Cd–P": 3.02, "Cd–Cd": 3.5}, "lowest_mixture_of_other_formulas": [{"formula": "C", "share_of_atoms": 0.338}, {"formula": "Cd(H2PO4)2·2H2O", "space_group": "P2_1/c", "share_of_atoms": 0.273, "formation_energy_eV_per_atom": -1.591, "structure_is_from": "the Materials Project"}, {"formula": "Cd2P2O7·2H2O", "space_group": "P-1", "share_of_atoms": 0.221, "formation_energy_eV_per_atom": -1.784, "structure_is_by_analogy": true}, {"formula": "CH4", "space_group": "I-43m", "share_of_atoms": 0.13, "formation_energy_eV_per_atom": -0.258, "structure_is_from": "the Materials Project"}, {"formula": "H2O", "space_group": "R-3", "share_of_atoms": 0.039, "formation_energy_eV_per_atom": -1.067, "structure_is_from": "the Materials Project"}], "energy_above_that_mixture_meV_per_atom": 165}, "measured": ["Measured at an unlisted temperature: a = 5.659 Å, b = 7.956 Å, c = 19.147 Å, α = 96.62°, β = 95.81° and γ = 98.31° (Dai et al., CrystEngComm, 2014; COD 7215488). The relaxed volume is 5.0% smaller. In the measured cell, the relaxed fractional coordinates put every atom but H within 0.27 Å of its measured place, and every H within 0.38 Å. A measured place of H is often rough, above all where it was found with X-rays, which hardly see H and put it too near the atom that it is bonded to."], "notes_on_the_results": {"notes": ["DFT reaches this structure both by itself and after a learned potential has taken the relaxation's first steps. No distortion of lower symmetry was looked for, except any that an order of spins or orbitals brings, so the crystal may be unstable against one.", "Through its 6 O, Cd1 shares edges with 2 Cd, and corners with 2 Cd (Cd–O–Cd 112°) and 6 P. Through its 7 O, Cd2 shares edges with 2 Cd and 2 P, and corners with 1 Cd and 3 P. Through its 3 O, each P shares an edge with 1 Cd, and corners with 3 Cd. That count leaves out C.", "The strongest bonds, judged by their lengths, form layers, and the shortest contact between those is H–O at 1.55 Å. Between atoms other than H it is O–O at 2.56 Å.", "The formation energy is relative to hcp Cd, H₂ molecules, graphite, black P (measured enthalpies usually start from red P or else from white P, which lies higher) and O₂ molecules.", "No moments survive from a start with parallel spins.", "The band gap is indirect, from the zone-boundary point k = (0.5, −0.5, 0) to the zone-boundary point k = (0.5, 0, −0.5). The least direct gap lies at the zone-boundary point k = (0.5, 0, −0.5). Here k is in the reciprocal axes of the conventional cell."]}, "run_times": {"relaxation_and_ground_state": ["The learned potential PET-MAD, first guess at the structure, which DFT may not use (77 atoms): 40 s on 4 vCPUs (Intel Xeon).", "r²SCAN+rVV10 single point, 2 runs (77 atoms, 12 k-points, spin-polarised): 19 s each on 16 vCPUs (AMD EPYC).", "r²SCAN+rVV10 relaxation, 4 runs (77 atoms): from 21 s (12 k-points, 6 steps) to 45 s (12 k-points, 13 steps) on 16 vCPUs (AMD EPYC), summing to 2.3 min.", "r²SCAN+rVV10 single point with band energies, 3 runs (77 atoms, 12 k-points): from 18 s (bands at 15 k-points) to 44 s (bands at 68 k-points) on 16 vCPUs (AMD EPYC), summing to 1.7 min.", "Together these used 76 vCPU-minutes."]}}